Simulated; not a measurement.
{"formula": "RbKTeO3", "space_group": "P-3", "property": "refractive index and optical absorption", "method": {"name": "r²SCAN by independent particles, moved to HSE06's gap, without excitons, local fields, phonons or spin–orbit coupling", "program": "dft", "known_error": "In our tests on 54 crystals with direct gaps over 1.2 eV, it missed the refractive index measured below the gap by 3% on average, while Abbe numbers were about a quarter too high, and absorption near the edge was often only half the measured."}, "notes": ["Local fields, which are strong in a molecule or a molecular ion, would lower the index most along its bonds, and can halve the birefringence. If p, d or f levels of Te form a band edge, spin–orbit coupling mixes them, which can brighten a weak or forbidden transition, though not one that parity forbids, and can shrink the spread between polarisations.", "Coordinates of k are in the reciprocal axes of the conventional cell.", "The remaining notes are on the crystal's structure and ground state.", "The gap in r²SCAN is typically 20 to 30% too narrow, by our tests."], "values": {"refractive_index_at_long_wavelengths": 1.72, "electronic_permittivity": 2.94, "refractive_index_at_589_nm": 1.75, "refractive_index_at_589_nm_by_polarisation": {"across c": 1.78, "along c": 1.68}, "birefringence_at_long_wavelengths": 0.092, "birefringence_at_589_nm": 0.104, "abbe_number": 30, "onset_of_direct_absorption_at_1_per_μm_eV": 4.93, "onset_above_band_gap_eV": 0.18, "onset_of_direct_absorption_at_10_per_μm_eV": 5.04, "direct_absorption_at_589_nm_per_μm": 0, "efficiency_of_an_ideal_solar_cell_0.5_μm_thick_by_direct_absorption_percent": 0.0}, "structure": {"cell": {"a": 6.367, "c": 7.277}, "sites": [["Rb", "2d", "1/3", "2/3", 0.1302], ["K", "1a", 0, 0, 0], ["K", "1b", 0, 0, 0.5], ["Te", "2d", "1/3", "2/3", 0.6469], ["O", "6g", 0.1355, 0.3723, 0.7634]], "relaxed_in": "r²SCAN", "starting_structure": "a calculated one, made by putting other elements into a structure from the Materials Project or the Crystallography Open Database and relaxing it with the learned potential PET-OMat"}, "ground_state": {"method": "r²SCAN", "program": "dft", "energy_above_hull_meV_per_atom": 0, "magnetic_order": "none"}, "notes_on_the_results": {"notes": ["Every transition is moved up by 0.85 eV, which makes the least direct gap 4.93 eV, as in HSE06. The band gap in HSE06 is 4.75 eV, and without phonons nothing is absorbed between the two.", "The transition across r²SCAN's least direct gap, at a point near k = (0.33, 0.33, 0.25), is weak: its Kane energy 2|p|²/m is 0.64 eV, as a mean over polarisations (0.96 across c and 0.00 along c). That is summed over the 2 transitions within about 0.03 eV of the lowest. The first transition at that point whose mean Kane energy is 1 eV or more lies 1.16 eV higher.", "Some polarisation reaches 1 per μm at 4.93 eV, and at 5.12 eV all of them do, a spread of 0.19 eV. By axis, it is first reached at 4.93 eV across c and 5.12 eV along c.", "Up to 12 eV, the mean ε₂, smoothed by 0.1 eV, has peaks of 2.8 at 5.5 eV, 2.2 at 6.5 eV, 3.9 at 8.6 eV and 2.9 at 10.9 eV.", "The onsets share the error of HSE06's gap. In our tests on crystals other than halides to which it gave 4 to 6 eV, HSE06 missed 14 measured band gaps by 0.4 eV on average, nearly always too narrow, and 28 edges of absorption by as much, either way."]}, "run_times": {"this_property": ["HSE06 single point with band energies (12 atoms, 18 k-points, bands at 4 k-points): 22 s on 16 vCPUs (Intel Xeon).", "r²SCAN single point with independent-particle optics (12 atoms, 81 k-points, 101 bands, k·p interpolation between the k-points): 35 s on 4 vCPUs (Intel Xeon).", "r²SCAN single point with independent-particle optics (12 atoms, 81 k-points, 1 k-point for the optics, 26 empty bands): 18 s on 4 vCPUs (Intel Xeon).", "Together these used 9.4 vCPU-minutes."]}}